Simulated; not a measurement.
{"formula": "IrSbS", "space_group": "Pbca", "property": "band gap", "method": {"name": "HSE06, without phonons or spin–orbit coupling, but for the values that name the coupling", "program": "dft", "known_error": "In our tests on nine compounds of Pd, Pt or Ir without moments, none an oxide, fluoride or chloride, HSE06 missed the measured gap by 0.3 eV on average, either way."}, "notes": ["In our tests on eight semiconductors of Ru or Ir, HSE06's gaps were 0.3 eV wider than measured on average, and r²SCAN's were the nearer in six.", "HSE06's band edges were sought on its k-mesh, at points where the ground state's bands lie at or near their edges, and where its own levels pointed to a narrower gap. So a place that symmetry doesn't fix is usually taken from those bands, and is only rough.", "The change that spin–orbit coupling makes to the gap is from HSE06 made self-consistent with it.", "Coordinates of k are in the reciprocal axes of the conventional cell."], "structure": {"cell": {"a": 6.074, "b": 6.159, "c": 12.189}, "sites": [["Ir", "8c", 0.0102, 0.1755, 0.1202], ["Sb", "8c", 0.118, 0.061, 0.3203], ["S", "8c", 0.1226, 0.6905, 0.5675]], "relaxed_in": "r²SCAN", "starting_structure": "a guess, made by putting other elements into another crystal's structure, and relaxing or resizing it with learned potentials"}, "values": {"band_gap_eV": 2.09, "gap_type": "indirect", "valence_top_at": "Γ", "conduction_bottom_at": "near k = (0.45, 0.38, 0.03)", "least_direct_gap_eV": 2.17, "least_direct_gap_at": "Γ", "band_gap_with_spin_orbit_eV": 2.07, "least_direct_gap_with_spin_orbit_eV": 2.15}, "ground_state": {"method": "r²SCAN", "program": "dft", "energy_above_hull_meV_per_atom": 0, "band_gap_eV": 1.43, "band_gap_with_spin_orbit_eV": 1.43, "magnetic_order": "none"}, "run_times": {"this_property": ["HSE06 single point with band energies (24 atoms, 75 k-points, bands at 12 k-points): 3.3 min on 32 vCPUs (Intel Xeon).", "HSE06 single point with band energies (24 atoms, 8 k-points, bands at 1 k-point): 24 s on 16 vCPUs (Intel Xeon).", "HSE06+SOC single point with band energies (24 atoms, 8 k-points, bands at 1 k-point): 83 s on 32 vCPUs (Intel Xeon).", "Together these used 2.6 vCPU-hours."]}}